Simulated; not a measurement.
{"formula": "KMgAuSe2", "space_group": "Cmme", "property": "spin–orbit splittings at the band edges", "method": {"name": "r²SCAN with spin–orbit coupling", "program": "dft", "known_error": "In our tests on 11 semiconductors with no atom heavier than tellurium, r²SCAN's split-off energies were typically 5% under the measured ones (in Carrier and Wei, arXiv:cond-mat/0403409), while its gaps are usually too narrow, and its spin splittings have had only one test against measurement (Sakano et al., arXiv:1205.3005)."}, "notes": ["The bands, and so the gap, were made self-consistent with spin–orbit coupling, with no atom moved.", "The crystal has an inversion, which with time reversal keeps every level twofold, so no band's spins are split.", "Coordinates of k are in the reciprocal axes of the conventional cell.", "The remaining notes are on the crystal's structure and ground state.", "The gap in r²SCAN+rVV10 is typically 20 to 30% too narrow, by our tests.", "With spin–orbit coupling a gap in r²SCAN+rVV10 is usually too narrow, so it needn't be nearer the real one than the gap without."], "values": {"r²SCAN_gap_without_the_coupling_eV": 2.42, "r²SCAN_gap_with_the_coupling_eV": 2.22, "valence_top_at": "Γ", "conduction_bottom_at": "near k = (0, 0, 0.1)", "valence_spin_splitting_meV": 0, "valence_spin_splitting_coefficient_α_eV_Å": 0, "conduction_spin_splitting_meV": 0, "conduction_spin_splitting_coefficient_α_eV_Å": 0}, "structure": {"cell": {"a": 6.426, "b": 14.112, "c": 5.847}, "sites": [["K", "4g", 0, 0.25, 0.2842], ["Mg", "4a", 0.25, 0, 0], ["Au", "4d", 0, 0, 0.5], ["Se", "8m", 0, 0.1198, 0.7985]], "relaxed_in": "r²SCAN+rVV10", "starting_structure": "a calculated one, made by putting other elements into a structure from the Materials Project or the Crystallography Open Database and relaxing it with the learned potential PET-OMat"}, "ground_state": {"method": "r²SCAN+rVV10", "program": "dft", "energy_above_hull_meV_per_atom": 16, "magnetic_order": "none"}, "notes_on_the_results": {"notes": ["Without the coupling, neither edge is a threefold level that lies clear of the other bands, so no split-off energy is given."]}, "run_times": {"this_property": ["r²SCAN single point, 2 runs (10 atoms): 14 s (36 k-points) and 24 s (160 k-points) on 4 vCPUs (Intel Xeon).", "r²SCAN single point with band energies, 4 runs (10 atoms, 36 k-points): from 13 s (bands at 14 k-points) to 37 s (bands at 63 k-points) on 4 vCPUs (Intel Xeon), summing to 81 s.", "r²SCAN+SOC single point with band energies (10 atoms, 36 k-points, with a search for the band edges over many further k-points): 22 s on 16 vCPUs (Intel Xeon).", "Together these used 14 vCPU-minutes."]}}